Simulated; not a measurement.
{"formula": "C18H14AuCl2PSe", "space_group": "P-1", "property": "Mössbauer parameters", "of": {"nucleus": "197Au"}, "method": {"name": "r²SCAN+rVV10", "program": "dft", "known_error": "Those of linear gold(I) were 11 to 38% too small, and those of square-planar gold(III) up to 1.9 mm/s off, most of all where the measured one is near zero."}, "notes": ["Spin–orbit coupling is left out, which can move the gradients at and beside Au. In our tests it moved some heavy elements' by next to nothing, and Bi's in Bi₂Se₃ by over half.", "The line was fitted to shifts from −1.47 to +2.45 mm/s, so one outside that range may be further off.", "The remaining notes are on the crystal's structure and ground state.", "In a crystal of molecules, the gap in r²SCAN+rVV10 was typically 35 to 45% narrower than by G₀W₀ in our tests."], "structure": {"cell": {"a": 7.923, "b": 9.183, "c": 12.477, "alpha": 80.19, "beta": 76.78, "gamma": 88.57}, "sites": [["Au", "2i", 0.1471, 0.1417, 0.3145], ["C", "2i", 0.1134, 0.337, 0.8878], ["C", "2i", 0.1228, 0.2737, 0.7925], ["C", "2i", 0.1141, 0.8111, 0.3371], ["C", "2i", 0.1262, 0.6627, 0.3836], ["C", "2i", 0.1655, 0.9258, 0.3853], ["C", "2i", 0.1892, 0.6268, 0.4795], ["C", "2i", 0.2089, 0.8655, 0.0906], ["C", "2i", 0.2295, 0.887, 0.481], ["C", "2i", 0.2386, 0.4399, 0.8885], ["C", "2i", 0.238, 0.9907, 0.0078], ["C", "2i", 0.2404, 0.7388, 0.5277], ["C", "2i", 0.2589, 0.3121, 0.6984], ["C", "2i", 0.3107, 0.7401, 0.0783], ["C", "2i", 0.3658, 0.9896, 0.9109], ["C", "2i", 0.3724, 0.4798, 0.7947], ["C", "2i", 0.3825, 0.4155, 0.7], ["C", "2i", 0.4369, 0.7397, 0.9808], ["C", "2i", 0.4626, 0.8634, 0.897], ["P", "2i", 0.0353, 0.8592, 0.2129], ["H", "2i", 0.0088, 0.3078, 0.9611], ["H", "2i", 0.0871, 0.5757, 0.3449], ["H", "2i", 0.1618, 0.0887, 0.02], ["H", "2i", 0.198, 0.5117, 0.5157], ["H", "2i", 0.2295, 0.4888, 0.9627], ["H", "2i", 0.2673, 0.2619, 0.6245], ["H", "2i", 0.2712, 0.9715, 0.5202], ["H", "2i", 0.2895, 0.7119, 0.603], ["H", "2i", 0.2903, 0.6432, 0.1434], ["H", "2i", 0.39, 0.0874, 0.8469], ["H", "2i", 0.4699, 0.5611, 0.7938], ["H", "2i", 0.4405, 0.1388, 0.1796], ["H", "2i", 0.4876, 0.4467, 0.6274], ["H", "2i", 0.5174, 0.6437, 0.9699], ["Se", "2i", 0.0749, 0.9209, 0.7763], ["Cl", "2i", 0.1317, 0.3844, 0.2124], ["Cl", "2i", 0.3492, 0.2267, 0.4018]], "relaxed_in": "r²SCAN+rVV10", "starting_structure": "a measured one from the Crystallography Open Database"}, "values": {"sites": {"Au": {"isomer_shift_mm_per_s": null, "quadrupole_splitting_mm_per_s": 2.48, "Vzz_1e21_V_per_m2": 21.7, "asymmetry": 0.69, "Vzz_axis": "at 83° to its shortest bond (to C)"}}}, "ground_state": {"method": "r²SCAN+rVV10", "program": "dft", "energy_above_hull_meV_per_atom": 175, "magnetic_order": "none"}, "notes_on_the_results": {"notes": ["The parameters are for atoms at rest. Velocities are for the γ ray of 77.3 keV. The splitting has the sign of eQVzz, for the ground level's tabulated quadrupole moment Q of +547 mb (Stone, IAEA, INDC(NDS)-0833, 2021).", "At Au the isomer shift comes out as +2.55 mm/s.", "By Löwdin's projections in the DFT code, Au's d orbitals hold 9.29 electrons, and dxy + dx²−y² − (dxz + dyz)/2 − dz² is −0.48, with z along the axis of Vzz. These counts move charge from anions to cations, so they compare only between sites with like neighbours, and to about 0.03 electron. A positive imbalance makes Vzz more positive, but uneven p orbitals, which aren't counted, often outweigh it.", "The isomer shift is against a source in Pt, from the density at the nucleus by a straight line that is fitted to the measured shifts of 12 sites. It misses those by nearly a fifth of their range, so the shift isn't given as a value."]}, "run_times": {"this_property": ["r²SCAN+rVV10 single point with electric field gradients (74 atoms, 48 k-points): 2.2 min on 4 vCPUs (Intel Xeon).", "r²SCAN+rVV10 single point (74 atoms, 48 k-points): 2.3 min on 16 vCPUs (Intel Xeon).", "Together these used 45 vCPU-minutes."]}}